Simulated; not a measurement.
{"property": "core-level binding energies and their shifts (XPS)", "surface": "bare Cu(111)", "species": "HBr (hydrogen bromide), after a reaction on the surface. It is split into Br (bonded to the surface's Cu) and H (bonded to the surface's Cu). Within the adsorbate 1 Br–H bond opened.", "structure_from": "r²SCAN+rVV10 in our DFT code relaxed it, after a search with a learned potential. That search was for the whole adsorbate and met this product on the way, so other products may lie lower, and the barrier to it wasn't calculated. In that functional it lies at -1.99 eV from the clean slab and the free adsorbate.", "series": ["Core levels of the products of the adsorption of the hydrides of Ge, As, Se and Br on bare Cu(111), changing the element", "Core levels of the products of the adsorption of the hydrogen halides on bare Cu(111), changing the halogen", "Core levels of the products of the adsorption of HBr on the close-packed faces of bare metals, changing the metal", "Core levels of the products of the adsorption of HBr on bare Cu, changing the face", "Core levels of the products of the adsorption of HBr on the metals, nitrides and oxides that meet in selective deposition, changing the surface"], "slab": "The slab was cut from the bulk crystal, with 4 atomic layers. The lowest 2 are held at the bulk's places. Here its cell has 64 Cu, Br and H in all, on 0.88 nm², which makes 1.14 of the added species per nm².", "definition": "A binding energy is the energy that takes one electron out of that atom's core shell, with the other electrons relaxed and the nuclei held, as in the main line of an X-ray photoelectron spectrum (XPS). It counts from the Fermi level. For a shift from a gas, the clean face's work function is added. A shift is this line less the other, so that a positive one is a higher binding energy. Its initial-state part is the change in the depth of the shell's Kohn–Sham level without a hole, and its final-state part is the rest, which is negative where the hole is better screened. Satellites, multiplets and vibrations are left out.", "method": "Plane-wave PAW DFT in VASP 6.6.1, in r²SCAN, RPBE and PBEsol, all on that one structure, with a cutoff of 450 eV, real-space projectors, Gaussian smearing of 0.15 eV, a shifted 4×4 mesh, and the Coulomb kernel cut off across the vacuum. The PAW files are Cu, Br_GW and H. Each energy is the difference of two self-consistent total energies, with and without the hole (ΔSCF). The hole is spherical and has no spin, and the rest of the core is frozen. The runs have no spin. The electron goes to the Fermi level. Our own classical correction, for a charge and its mirror image with the calculated dipole, takes out the repulsion of the hole's periodic images. Charges are Bader's, from critic2, and count the hole's own. They're only a rough guide to a shift, since a hole makes its atom's basin swell, and the border between two atoms of one element moves easily. So a species' gain of Bader electrons overstates what the hole draws from the slab, most of all where its atom is bonded to the surface. A bond here is a distance within about 0.4 Å of the sum of two covalent radii.", "scale": "The calculation gives only differences, so each functional is made to match one measured line of each element, which no shift depends on: Br 3d5/2 at 77.36 eV in HBr gas (as given by Beach, 1985); Cu 2p3/2 at 932.7 eV from the Fermi level in copper (as given by the X-Ray Data Booklet).", "known_errors": "Our lab check was on faces of metals, clean and with atoms or small molecules. r²SCAN missed 19 measured shifts of the substrate's own top atoms by 0.07 eV on average, or 20% of their mean size (RPBE by 0.06 eV and PBEsol by 0.06 eV), and by 0.1 at most, and had the right sign in 15 of the 15 of 0.2 eV or more. It missed 34 binding energies by 0.20 eV on average, or 0.05% (RPBE by 0.26 eV and PBEsol by 0.27 eV), and by 0.7 at most. In a change of those from one species or surface to another it missed by 0.29 eV, or 23% of the changes' mean size. That met our own marks. On the molecules by which we chose the PAW files, r²SCAN's shifts differed on average from those of all-electron PySCF, whose whole core relaxes, by 0.08 eV for Br (3%; 4 molecules; 0.01 eV in the final-state part alone) and 0.09 eV for Cu (16%; 3 molecules; 0.10 eV in the final-state part alone). In tests on Al, Cu or Ru, a line moved by 0.02 eV on average and 0.07 at most with the holes twice as far apart, at the same coverage (6 holes, in PBEsol); by 0.01 eV on average and 0.02 at most with a finer k-mesh (6 holes, in PBEsol); by 0.04 eV on average and 0.14 at most with a cutoff of 600 eV and exact projectors (6 holes, in r²SCAN). At the top of a tall species the holes' distance moved one by 0.11 eV. No thicker slab of a metal was tested. No shift of a surface species from a free molecule was checked against measurements, and such a one also has the error of the face's vacuum level. The lines are for this coverage, and include the field of the species in the other cells. In three PBEsol tests outside metals, a quarter of the coverage moved a line by 0.14 to 0.37 eV, or 14 to 27% of the species' change to the vacuum level. A line also depends on its structure: bonds 0.02 Å shorter moved one molecule's Hf 4f by 0.22 eV.", "substrate": {"about": "Its own lines are of a hole in a supercell of 64 atoms of the bulk crystal, at the slab's calculated lattice. The scales' crystals have lattices of their own, so even a pure metal's line can differ a little from the one that sets its scale.", "binding_energy_eV": {"Cu 2p3/2": {"r²SCAN": 932.8, "RPBE": 932.81, "PBEsol": 932.81}}, "clean_face's_work_function_eV": {"r²SCAN": 4.85, "RPBE": 4.61, "PBEsol": 4.92}, "work_function_with_the_species_in_r²SCAN_eV": 4.9}, "lines": [{"line": "Br 3d5/2", "atom": "Br1", "which_is": "Br, bonded to 3 Cu of the surface", "atoms_like_it_with_itself": 1, "bond_lengths_ang": {"surface Cu": [2.49, 2.49, 2.51]}, "height_over_the_clean_face's_outermost_heavy_atom_ang": 2.0, "binding_energy_eV": {"r²SCAN": 68.72, "RPBE": 68.83, "PBEsol": 68.79}, "shifts": [{"from": "free HBr's Br bonded to H", "eV": {"r²SCAN": -3.79, "RPBE": -3.92, "PBEsol": -3.65}, "initial-state_part_in_r²SCAN_eV": 0.21, "final-state_part_in_r²SCAN_eV": -4.0}], "in_r²SCAN": {"bader_charge_without_and_with_the_hole_e": [-0.44, 0.02], "species'_gain_of_bader_electrons_with_the_hole": 0.54, "correction_for_the_hole's_images_already_included_eV": -0.02}}, {"line": "Cu 2p3/2", "atom": "Cu2", "which_is": "surface Cu bonded to 9 Cu, and to Br of the species", "atoms_like_it_with_itself": 3, "bond_lengths_ang": {"Cu": "2.49 to 2.59", "species Br": [2.49]}, "height_over_the_clean_face's_outermost_heavy_atom_ang": 0.0, "binding_energy_eV": {"r²SCAN": 932.61, "RPBE": 932.61, "PBEsol": 932.61}, "shifts": [{"from": "the substrate's own line", "eV": {"r²SCAN": -0.19, "RPBE": -0.2, "PBEsol": -0.2}, "initial-state_part_in_r²SCAN_eV": -0.31, "final-state_part_in_r²SCAN_eV": 0.12}], "in_r²SCAN": {"bader_charge_without_and_with_the_hole_e": [0.1, 0.6], "range_of_the_like_atoms'_initial-state_shifts_from_this_one_eV": [-0.04, 0.01], "correction_for_the_hole's_images_already_included_eV": 0.0}}, {"line": "Cu 2p3/2", "atom": "Cu3", "which_is": "surface Cu bonded to H and 9 Cu", "atoms_like_it_with_itself": 3, "bond_lengths_ang": {"H": [1.72], "Cu": "2.50 to 2.54"}, "height_over_the_clean_face's_outermost_heavy_atom_ang": 0.0, "binding_energy_eV": {"r²SCAN": 932.7, "RPBE": 932.71, "PBEsol": 932.72}, "shifts": [{"from": "the substrate's own line", "eV": {"r²SCAN": -0.1, "RPBE": -0.1, "PBEsol": -0.09}, "initial-state_part_in_r²SCAN_eV": -0.15, "final-state_part_in_r²SCAN_eV": 0.05}], "in_r²SCAN": {"bader_charge_without_and_with_the_hole_e": [0.08, 0.56], "range_of_the_like_atoms'_initial-state_shifts_from_this_one_eV": [-0.06, 0.01], "correction_for_the_hole's_images_already_included_eV": 0.0}}], "agreement_of_the_functionals": {"shifts_whose_sign_they_agree_on": 2, "shifts_whose_sign_they_disagree_on": 0, "other_shifts_within_0.1_eV_of_zero_in_one_or_more": 1, "their_mean_span": "0.10 eV, or 7% of the shifts' mean size"}, "clean_face's_top_atoms'_binding_energies_in_r²SCAN_eV": ["Cu bonded to 9 Cu, 0.0 Å deep: 932.48", "Cu bonded to 12 Cu, 2.0 Å deep: 932.77"], "structure": {"about": "In Å, with z along the outward normal. The atoms with lines are numbered, and the rest of the species and the slab's nearest atoms follow.", "cell_ang": [[10.07, 0.0, 0.0], [-5.035, 8.721, 0.0], [0.0, 0.0, 19.0]], "atoms": ["Br1 0.00 0.00 0.00", "Cu2 0.02 1.50 -2.00", "Cu3 -2.50 5.81 -2.00", "H -3.75 5.08 -1.07", "Cu -1.28 -0.75 -2.00", "Cu -1.24 3.64 -2.06", "Cu -1.23 2.17 -4.06", "Cu -1.25 6.53 -4.05", "Cu 1.27 2.17 -4.05", "Cu 1.27 3.65 -2.05", "Cu 1.30 -0.72 -2.01", "Cu 0.01 5.82 -2.04", "Cu -3.77 3.64 -2.00", "Cu -3.76 6.55 -4.06", "Cu -5.02 5.78 -2.01", "Cu -1.23 8.00 -2.05", "Cu -2.50 4.36 -4.09", "Cu 2.56 1.47 -2.05", "Cu 0.02 0.00 -4.05", "Cu -2.53 1.47 -2.06", "Cu 0.02 4.36 -4.07", "Cu -2.51 8.71 -4.06", "Cu -2.49 -0.01 -4.06", "Cu -5.02 4.36 -4.09"]}, "run_times": ["the ground state of a slab in VASP, in PBEsol and then RPBE and then r²SCAN (66 atoms): 1,174 s on 16 vCPUs (AMD EPYC).", "a core hole of a slab in VASP, in PBEsol and then RPBE and then r²SCAN, 3 runs (66 atoms): 1,027 to 1,972 s each on 16 vCPUs (AMD EPYC, Intel Xeon)."]}